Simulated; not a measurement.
{"formula": "CsCdPdF5", "space_group": "Imma", "property": "relaxed structure and formation energy", "method": {"name": "r²SCAN", "program": "dft", "known_error": "On oxides and halides in our tests, it missed measured formation enthalpies by 0.07 eV per atom and volumes by 1% on average. Its competing phases and elements may have used any of our builds. Put on one zero, their energies agreed within 0.13 meV per atom in nine of ten, but about one magnetic run in fifty ended in another state."}, "notes": ["A learned potential took the relaxation's first steps, and DFT finished it. No distortion of lower symmetry was looked for, except any that an order of spins or orbitals brings, so the crystal may be unstable against one.", "The hull is built from a list of measured and predicted phases of these elements, in the same method. Most of those were relaxed by a learned potential and then loosely by DFT, which in a few left the potential's cell as it was.", "In our tests the cohesive energies of 22 transition metals missed by 0.4 eV per atom on average, and a compound carries its elements' errors in proportion.", "A label such as F1 counts that element's sites, in the structure's order.", "The formation energy is relative to bcc Cs, hcp Cd, fcc Pd (ferromagnetic in r²SCAN, unlike the real metal; the moments lower that metal by about 10 meV per Pd atom) and F₂ molecules.", "Our list of phases has no other structure of this formula, so none was compared.", "In our tests on compounds of Rh, Ir, Pd, Pt or Au with oxygen or a halogen, the gap in r²SCAN was typically 30 to 50% narrower than HSE06's, which may itself be too wide."], "structure": {"cell": {"a": 6.645, "b": 7.973, "c": 10.79}, "sites": [["Cs", "4e", 0, 0.25, 0.6086], ["Cd", "4a", 0, 0, 0], ["Pd", "4c", 0.25, 0.25, 0.25], ["F", "4e", 0, 0.25, 0.9124], ["F", "16j", 0.2415, 0.0752, 0.3791]], "relaxed_in": "r²SCAN", "before_relaxation": {"source": "a calculated one, made by putting other elements into a structure from the Materials Project or the Crystallography Open Database and relaxing it with the learned potential PET-OMat", "space_group": "Imma", "cell": {"a": 6.899, "b": 7.991, "c": 11.082}, "sites": [["Cs", "4e", 0, 0.25, 0.6108], ["Cd", "4a", 0, 0, 0], ["Pd", "4c", 0.25, 0.25, 0.25], ["F", "4e", 0, 0.25, 0.9107], ["F", "16j", 0.2465, 0.0742, 0.3774]]}}, "values": {"formation_energy_eV_per_atom": -2.254, "energy_above_hull_meV_per_atom": 20, "cohesive_energy_eV_per_atom": 3.54, "band_gap_eV": 1.25, "gap_is_direct": false, "least_direct_gap_eV": 1.35, "density_g_per_cm3": 5.19, "volume_Å3_per_atom": 17.87, "magnetic_order": "none", "dimensions_of_bonding": 3, "is_polar": false, "nearest_neighbours_Å": {"Pd–F": 1.97, "Cd–F": 2.21, "Cs–F": 3.05}, "neighbours": {"Cs": "11 F at 3.05 to 3.33 Å", "Cd": "6 F (2 at 2.21 and 4 at 2.24 Å) [CdF₆ octahedron, angles 80 to 100°]", "Pd": "4 F at 1.97 Å [PdF₄ square]", "F1": "2 Cd at 2.21 Å (129° apart) and 3 Cs (1 at 3.28 and 2 at 3.33 Å)", "F2": "1 Pd at 1.97 Å, 1 Cd at 2.24 Å (Pd–F–Cd 125°) and 2 Cs at 3.05 and 3.26 Å"}, "shortest_distances_of_other_pairs_Å": {"Pd–Pd": 3.32, "Cd–Pd": 3.74, "Cd–Cd": 3.99}, "lowest_mixture_of_other_formulas": [{"formula": "CsPdF3", "space_group": "Pm-3m", "share_of_atoms": 0.625, "formation_energy_eV_per_atom": -2.141, "structure_is_from": "the Materials Project"}, {"formula": "CdF2", "space_group": "Fm-3m", "share_of_atoms": 0.375, "formation_energy_eV_per_atom": -2.495, "structure_is_from": "the Materials Project"}], "energy_above_that_mixture_meV_per_atom": 20}, "notes_on_the_results": {"notes": ["Through its 6 F, Cd shares corners with 2 Cd (Cd–F–Cd 129°) and 4 Pd. Through its 4 F, Pd shares corners with 4 Cd. That count leaves out Cs.", "No moments survive from a start with parallel spins.", "The band gap is indirect, from Γ to the zone-boundary point k = (0, 0, 1). The least direct gap lies at the zone-boundary point k = (0, 0, 1). Here k is in the reciprocal axes of the conventional cell."]}, "run_times": {"relaxation_and_ground_state": ["The learned potential PET-MAD, first guess at the structure, which DFT may not use (16 atoms): 12 s on 4 vCPUs (Intel Xeon).", "r²SCAN single point, 2 runs (16 atoms): 15 s (45 k-points, spin-polarised) and 19 s (144 k-points) on 4 vCPUs (Intel Xeon).", "r²SCAN relaxation (16 atoms, 45 k-points, 4 steps): 22 s on 4 vCPUs (Intel Xeon).", "r²SCAN single point with band energies (16 atoms, 45 k-points, bands at 54 k-points): 9 s on 16 vCPUs (Intel Xeon).", "r²SCAN single point with band energies (16 atoms, 45 k-points, bands at 14 k-points): 13 s on 4 vCPUs (Intel Xeon).", "Together these used 7.8 vCPU-minutes."]}}